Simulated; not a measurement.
{"formula": "Ni3Zn2As", "space_group": "R-3m", "property": "optical response and colour of a metal", "method": {"name": "r²SCAN", "program": "dft", "known_error": "In our tests on 21 metals, its reflectance near 633 nm missed the measured one by 4 percentage points in the median, but by 19 to 28 in copper, TiN and AuAl₂, and in an earlier test by 38 in VN."}, "notes": ["The spectrum is that of independent particles, without local fields or spin–orbit coupling. The free electrons' damping isn't calculated, but taken as 0.1 eV. The transitions between bands are smeared by 0.1 eV, and their lifetimes, which would smooth peaks and dips, are left out.", "A reflectance is a flat surface's at normal incidence, and the colour is that of its mirror reflection in daylight. They and ε are means over polarisations. The film is free-standing and has that mean ε, and the sunlight is AM1.5G. The sphere is far smaller than the wavelength, and a value for a range is a mean over photon energy.", "The lowest plasmon is taken as the first energy at which ε₁ rises through zero with an ε₂ under 2, or under 5 if that zero is sharp. The strongest peak of energy loss can lie far higher. Over 8 eV ε₁ often grazes zero, so the plasmon can be many eV wide, and another zero could have counted. Its energy hasn't been tested against measurement."], "values": {"unscreened_plasma_energy_of_free_electrons_eV": 4.7, "least_unscreened_plasma_energy_over_polarisations_eV": 3.47, "polarisation_of_plasmon_and_onset": "along c", "lowest_plasmon_eV": 17.84, "interband_onset_eV": null, "reflectance_percent": {"450 nm": 48, "550 nm": 54, "633 nm": 58, "650 nm": 59}, "permittivity_at_633_nm": {"ε1": -5.8, "ε2": 17}, "interband_ε2": {"0.5 eV": 33, "0.75 eV": 35, "1 eV": 39, "1.25 eV": 38, "1.5 eV": 28, "2 eV": 16, "3 eV": 12, "5 eV": 10}, "plasmonic_quality_−ε1/ε2_at_633_nm": 0.34, "colour_CIELAB": {"L*": 78, "a*": 1, "b*": 6, "C*": 6}, "sunlight_absorbed_by_an_opaque_piece_percent": 40, "daylight_through_a_10_nm_film_percent": 29, "width_of_hyperbolic_range_eV": 0.0, "absorption_of_a_small_sphere_in_water_um2_per_um3": {"400 to 700 nm": 18, "700 to 1350 nm": 4.3}, "mean_interband_ε2_from_800_to_2500_nm": 35}, "structure": {"cell": {"a": 4.951, "c": 10.648}, "sites": [["Ni", "9d", 0.5, 0, 0.5], ["Zn", "6c", 0, 0, 0.3786], ["As", "3a", 0, 0, 0]], "relaxed_in": "r²SCAN", "starting_structure": "a calculated one from the Alexandria database"}, "ground_state": {"method": "r²SCAN", "program": "dft", "energy_above_hull_meV_per_atom": 108, "magnetic_order": "none"}, "notes_on_the_results": {"notes": ["The free electrons' plasma energy is 4.70 eV (3.5 across c and 6.5 along c). The plasmon is given for light polarised along c, where the crystal conducts best. With the transitions between bands, the lowest plasmon lies at 17.84 eV, where that polarisation's ε₁ rises through zero and ε₂, with the free electrons' part, is 0.77.", "Up to 8 eV, the mean ε₂ of the transitions between bands has a local peak of 41 at 1.1 eV. For light polarised along c, the ε₂ of the transitions between bands is already over 1 at 0.3 eV, the lowest energy that is looked at, so no onset is given. A clear window, in which it stays under 1 just above the plasmon, is looked for only where the plasmon lies under 5 eV.", "At 633 nm, by axis, ε is −2.0 + 16i across c and −13 + 19i along c. Depending on the polarisation, it reflects 53% across c and 69% along c, a contrast of 16 points.", "The absorption of a small sphere of it in water has no strong, clear peak between 0.5 and 5 eV, but rises to 46 μm² per μm³ by 5 eV. The sphere's plasmon needs ε₁ near −3.5 and a small ε₂.", "From 2.17 eV to 5.17 eV, ε₁ is negative for one polarisation and positive for another, and that is the widest of several such stretches. But to count as hyperbolic it has to be larger in size than ε₂ in both, and no such range is 0.05 eV wide. Within that stretch it comes nearest at 3.36 eV, where ε is 2.3 + 11i across c and −2.9 + 11i along c."]}, "run_times": {"this_property": ["r²SCAN single point with independent-particle optics (6 atoms, 784 k-points, 88 bands, k·p interpolation between the k-points): 69 s on 4 vCPUs (Intel Xeon)."]}}